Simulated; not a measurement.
{"material": "amorphous Zr₇₀Al₃₀ oxide", "nominal_atomic_percent": {"Al": 10.53, "O": 64.91, "Zr": 24.56}, "how_its_cells_were_made": "The learned potential PET-MAD-S 1.6 cooled 6 melts of about 98 atoms (starting temperature 3600 to 3900 K) at 80 to 87 K/ps, with its pressure corrected to DFT's, to 45% of their starting temperature, and then to 300 K in a few ps. VASP, in r²SCAN+rVV10 without spin, then relaxed each glass's atoms and volume at 0 K. Springs kept the hot anions from pairing. So fast a quench leaves more disorder than a real glass has, and the composition may really crystallise or unmix.", "cell": "Number 6 of 6. One cell's values scatter about the glass's.", "atoms_in_the_cell": {"Al": 10, "O": 65, "Zr": 25}, "structure": {"method": "A learned potential's quench, last relaxed in r²SCAN+rVV10 by our DFT code.", "cubic_cell_side_angstrom": 10.509, "positions_angstrom": {"Al": [[9.54, 7.93, 5.55], [4.34, 0.45, 1.0], [8.3, 1.87, 5.48], [10.13, 6.21, 2.6], [8.64, 7.99, 0.35], [2.86, 10.07, 3.4], [6.44, 7.79, 2.52], [7.25, 3.9, 7.74], [1.98, 4.94, 3.63], [6.83, 1.18, 7.75]], "O": [[8.24, 8.25, 6.86], [4.81, 9.36, 0.26], [6.47, 3.52, 1.75], [4.56, 0.6, 2.96], [7.1, 6.13, 2.24], [3.75, 2.31, 1.31], [6.14, 8.22, 4.21], [3.52, 3.57, 9.56], [1.15, 9.41, 3.77], [9.56, 6.84, 4.13], [0.61, 4.46, 10.42], [5.42, 8.14, 6.83], [5.73, 0.11, 6.88], [5.59, 4.52, 7.85], [8.34, 1.02, 2.19], [7.35, 8.79, 1.38], [7.09, 0.7, 4.63], [8.98, 3.28, 0.68], [1.05, 3.15, 7.78], [8.72, 9.2, 4.57], [8.03, 3.03, 4.04], [9.37, 4.67, 2.91], [2.37, 0.98, 4.51], [10.04, 6.35, 6.5], [1.72, 8.22, 0.35], [8.4, 0.62, 6.93], [0.18, 8.98, 6.42], [1.27, 5.9, 2.25], [9.98, 1.43, 4.46], [1.37, 3.26, 2.71], [5.35, 5.53, 4.71], [1.93, 5.89, 8.48], [2.57, 7.81, 6.61], [0.63, 4.61, 4.98], [7.62, 6.75, 9.9], [4.77, 7.1, 2.25], [2.78, 3.59, 4.95], [0.37, 1.05, 1.99], [3.47, 4.5, 2.55], [2.78, 10.12, 1.61], [6.85, 2.51, 9.0], [3.69, 5.47, 6.75], [3.0, 5.81, 0.24], [3.59, 9.1, 4.64], [5.19, 3.03, 4.03], [4.35, 7.49, 9.25], [8.59, 4.49, 8.87], [5.73, 4.88, 10.42], [3.73, 2.42, 7.05], [10.15, 7.27, 8.94], [6.83, 2.63, 6.51], [3.22, 10.19, 7.66], [9.33, 1.13, 9.56], [9.53, 6.57, 0.99], [9.45, 3.13, 6.23], [9.83, 9.32, 1.26], [1.06, 0.85, 6.87], [0.97, 10.13, 9.06], [1.39, 2.0, 10.23], [4.13, 1.0, 9.69], [6.08, 1.12, 0.96], [6.63, 10.49, 9.12], [8.67, 9.17, 9.54], [2.57, 6.31, 4.6], [7.72, 5.27, 6.57]], "Zr": [[4.91, 9.47, 8.52], [5.41, 5.01, 2.82], [3.67, 7.8, 0.68], [2.33, 3.85, 0.8], [4.32, 7.29, 5.32], [4.04, 5.52, 8.83], [9.78, 9.95, 8.03], [0.93, 6.48, 10.19], [9.08, 4.84, 5.05], [9.7, 2.68, 2.53], [8.49, 6.58, 8.05], [5.35, 2.85, 10.34], [7.85, 0.19, 0.24], [4.75, 3.78, 6.06], [9.9, 10.15, 3.27], [2.57, 1.58, 8.43], [0.93, 2.52, 5.75], [7.76, 5.0, 0.6], [1.63, 6.04, 6.47], [6.86, 9.4, 5.69], [2.07, 9.68, 6.04], [0.99, 10.31, 0.52], [10.17, 3.0, 9.36], [6.5, 1.7, 3.02], [3.32, 2.37, 3.38]]}}, "density": {"method": "The volume that VASP's r²SCAN+rVV10 gave after the learned potential's quench.", "known_error": "It was 4% from the measured density (root mean square) in 45 oxide glasses and dense films.", "g_per_cm3": 5.14}, "thermal_conductivity": {"method": "Calculated by the harmonic theory of Allen and Feldman, in r²SCAN+rVV10 without spin, by our plane-wave PAW DFT code. That relaxed the cell's atoms again at its volume, to 0.003 eV/Å, and found its force constants by perturbation theory, at 500 eV and Γ. They were interpolated to 4×4×4 wavevectors, with the long-ranged forces of the Born charges. A mode's diffusivity sums its couplings to the others by the heat flux, and we gave that sum's delta function a Gaussian's standard deviation of 1.3 meV, which is four spacings of the lower half of the modes. The modes have Bose–Einstein statistics, and the structure is frozen at every temperature. Anharmonicity, the long free paths of sound waves, any electrons' heat and a film's interfaces are left out.", "known_error": "It usually reads low, and it failed its check on films. For about 55 bulk oxide glasses at room temperature, it gave a median 0.8 of the measured value, and 0.65 to 1.1 for eight in ten. About a quarter of those were measured as diffusivities, which we multiplied by our own heat capacities. For 19 oxide and nitride films the median was 0.8 too, but that range was 0.5 to 1.6, and it predicted the changes between one laboratory's films no better than assuming none. In–Zn and In–Ga–Zn oxides read 0.45 to 0.75, and no oxide of Hf or Zr could be checked. Other temperatures are nearly unchecked, and the cold values can be much lower still, as Si₃N₄'s was at 100 K.", "at_300_k_w_per_m_k": 1.09, "along_x_y_and_z_at_300_k_w_per_m_k": [1.04, 1.08, 1.15], "by_temperature_w_per_m_k": {"100 K": 0.484, "150 K": 0.713, "200 K": 0.883, "250 K": 1.0, "300 K": 1.09, "400 K": 1.2, "500 K": 1.25, "600 K": 1.29}}, "dielectric_response": {"method": "Perturbation theory in r²SCAN+rVV10 by our DFT code, on a shifted 2×2×2 mesh, with the ions' part from the harmonic modes at Γ. One soft mode can dominate that part in a cell.", "known_error": "These weren't themselves checked against measurements. In 356 oxide cells both constants were a median 2% above those of a method in VASP, whose static constant erred by about 25% against measured oxides. That one was 1.6 to 1.8 times too high for five of nine films with much La or Zr, and only 0.4 to 0.6 of the four highest measured constants, those of Nb₂O₅, SrTa₂O₆, LaLuO₃ and a bismuth borate.", "electronic_dielectric_constant": 4.38, "static_dielectric_constant": 19.9, "mean_born_charges_e": {"Al": 3.05, "O": -2.4, "Zr": 5.03}}, "run_times": ["r²SCAN+rVV10 relaxation, perturbation theory with a field and Allen–Feldman sums in our DFT code (100 atoms): 471 s on 16 vCPUs (AMD EPYC)."]}